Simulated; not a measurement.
{"formula": "Ag5Zn2Al", "space_group": "Pbam", "property": "plasma frequency and Fermi velocity", "method": {"name": "r²SCAN", "program": "The DFT code and BoltzTraP2 26.3.1", "known_error": "In our tests on 28 metals, its plasma frequencies missed the measured ones by 13% in the median and were mostly too high, most of all in the magnets Fe and FeSn, at 1.7 and 2.6 times the measured."}, "notes": ["BoltzTraP2 interpolated the bands from 2478 irreducible k-points. The sums over the Fermi surface are at 300 K, without spin–orbit coupling. The plasma frequency is Drude's, unscreened. All electrons are taken to have one mean free path λ, which isn't calculated. Correlations that make electrons heavier are left out."], "values": {"plasma_frequency_eV": 7.64, "rms_fermi_velocity_1e5_m_per_s": 12.3, "resistivity_times_mean_free_path_1e-16_ohm_m2": 10.8, "lowest_plasma_frequency_eV": 7.28, "highest_plasma_frequency_eV": 8.09, "resistivity_times_mean_free_path_along_best_axis_1e-16_ohm_m2": 9.65, "resistivity_times_mean_free_path_along_worst_axis_1e-16_ohm_m2": 11.6}, "structure": {"cell": {"a": 5.572, "b": 11.077, "c": 4.178}, "sites": [["Ag", "2a", 0, 0, 0], ["Ag", "4g", 0.0593, 0.2585, 0], ["Ag", "4h", 0.2085, 0.6169, 0.5], ["Zn", "4h", 0.2053, 0.8705, 0.5], ["Al", "2c", 0, 0.5, 0]], "relaxed_in": "r²SCAN", "starting_structure": "a calculated one from the Alexandria database"}, "ground_state": {"method": "r²SCAN", "program": "dft", "energy_above_hull_meV_per_atom": 28, "magnetic_order": "none"}, "notes_on_the_results": {"notes": ["The plasma frequency is 8.09 eV along c, 7.52 along b and 7.28 along a, with a root mean square of 7.64. On their own k-mesh, these sums have 0.24 states per eV and atom at the Fermi level.", "The resistivity times λ is 9.65 × 10⁻¹⁶ Ω m² along c, 11.2 along b and 11.6 along a, with a harmonic mean of 10.8."]}, "run_times": {"this_property": ["r²SCAN single point with band energies, 13 runs (16 atoms, 180 k-points): from 10 s (bands at 64 k-points) to 85 s (bands at 619 k-points) on 16 vCPUs, summing to 7.6 min.", "BoltzTraP2, band interpolation and Boltzmann transport, 5 runs (16 atoms, 8 bands): from 13 s (64 irreducible k-points) to 57 s (2,478 irreducible k-points) on 4 vCPUs (AMD EPYC), summing to 1.9 min.", "Together these used 2.2 vCPU-hours."]}}